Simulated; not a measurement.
{"material": "amorphous SiO₂/largely crystalline HfO₂ with an oxide layer of 50% Dy and 50% La", "family": "dipole layers between amorphous silica and largely crystalline hafnia", "design": {"dopant": "La", "codopant": "Dy", "share": 50}, "added_cations_1e14_per_cm2": {"Dy": 3.63, "La": 3.63}, "method": "Learned potentials made this structure. NEP89 quenched the two films, and PET-MAD relaxed them, and then, with every mass set to 25 u, melted the middle of the stack at 5000 K, held it at 3200 K for 4.5 ps, cooled it to 1400 K in 9 ps and then to 100 K, and relaxed it. r²SCAN in our DFT code at 500 eV (PAW, Γ point, dipole correction) then relaxed it for up to 12 steps, towards 0.12 eV/Å. Atoms tagged 0 stayed where the potentials put them, and those tagged 2 moved as one body. The undoped stacks' and crystalline oxides' values were calculated beforehand in our DFT code, with the same PAW files. A threshold shift is the vacuum step of a blank, which is the same stack with a layer of HfO₂, less this stack's. The learned potential is poor for open 4f shells, so it melted Y in place of Dy, and only the DFT relaxation tells the two apart. There Dy is trivalent, with its 4f electrons held in the core, so their levels are left out of the gap.", "check_against_measurements": "This method missed its check: for six elements, differences between mean shifts were 0.32 V off, where 0.25 was allowed and predicting no change gives 0.44. That supports a large change's direction, and not its size. The other quantities are unchecked. Measured with Dy alone, in other stacks: about −0.25 V from a 1 nm cap, of which an unknown share reached the interface (Van Elshocht et al., Journal of Vacuum Science and Technology B 27, 209, 2009).", "limits": "There is no silicon channel, gate metal or fixed charge, and the layer was put at the interface by hand. The potentials have no explicit long-range electrostatics. PET-MAD's energies favour large dipoles more than r²SCAN's do, so it probably exaggerates differences between layers. The slab's free faces can set its gap. The melt's height is fixed by an assumed volume for each oxide, which the added thickness mostly repeats.", "note": "This is one small glass. Its step scatters from glass to glass by 0.6 to 1.2 V, depending on the layer, so only the mean of many is a prediction. A state's shares are as our DFT code divides it among the atoms, and another division would give other shares.", "caution": "Some of these results are doubtful; see the notes after them.", "zero_of_the_shifts": "The blank only adds HfO₂ to HfO₂, which should shift nothing, yet its vacuum step lies 0.26 ± 0.05 V from that of the stack with no layer, for an unknown cause. So the zero of these shifts is unsure by about that much, and those from the blank were mostly more negative than the measured ones.", "threshold_shift_of_all_cells_V": {"mean": -0.479, "standard_error": 0.073, "cells": 128, "mean_from_the_stack_with_no_layer": -0.215}, "r2SCAN": {"vacuum_step_hafnia_less_silica_eV": -1.001, "slab_gap_eV": 4.162, "highest_filled_state_shares": {"O": 0.94, "Si": 0.0, "Hf": 0.06, "La": 0.0, "Dy": 0.0}, "lowest_empty_state_shares": {"O": 0.41, "Si": 0.0, "Hf": 0.59, "La": 0.0, "Dy": 0.0}, "threshold_shift_V": 0.234, "largest_force_left_eV_per_angstrom": 0.119, "dopants": {"Dy": {"effective_coordination_number": 5.31, "oxygen_bond_angstrom": 2.266, "share_of_its_oxygens_on_Si": 0.72, "share_of_its_oxygens_on_Hf": 0.39}, "La": {"effective_coordination_number": 4.37, "oxygen_bond_angstrom": 2.397, "share_of_its_oxygens_on_Si": 0.62, "share_of_its_oxygens_on_Hf": 0.5}}, "Si_O_Si_bridges": 35, "oxygens_on_one_Si": 26, "O_O_bonds": 0}, "structure_from_the_learned_potentials": {"cell_angstrom": [10.5, 10.5, 30.0], "elements": "O Si Si O O Si Si O O Si O O O O O O Si Si O O O O O Si O O O O O Si O O Si Si Si O O O O O Si O Si O O Si O Si O O O O O O Si Si Si O Si O Si O O O O O Si Si Si O O O O O Hf O O O O O Hf O Hf O Hf O O O O Hf O O O O O Hf O Hf Hf O Hf O O Hf Hf O O O O Hf O O Hf O O Hf Hf O Hf Hf O Hf Hf O O O Hf O O O O Hf O Hf O O Hf Hf O O O O O O La La O O O O Dy O La O O Dy O O O La Dy Dy O O", "tags": "10001001011011011111001100001111101001110010110010011001110010110010011122221221212122121122222112222121121211221221121211111121211221122211111111111111111111111111", "positions_angstrom": [[0.549, 1.876, 10.596], [0.858, 0.258, 6.806], [0.683, 7.931, 6.458], [0.767, 7.976, 8.088], [0.083, 9.539, 14.969], [5.648, 7.048, 6.712], [1.409, 3.101, 6.871], [6.278, 1.099, 15.634], [6.904, 7.275, 5.66], [0.427, 8.411, 13.849], [9.548, 4.041, 9.832], [8.52, 2.298, 8.333], [2.982, 7.42, 16.211], [2.927, 1.749, 13.783], [2.857, 6.079, 8.178], [9.942, 8.425, 12.574], [2.791, 4.96, 11.758], [7.806, 1.822, 19.081], [6.432, 2.838, 13.536], [3.119, 6.323, 10.89], [10.346, 3.455, 6.613], [1.143, 9.414, 5.924], [4.788, 6.968, 14.364], [9.438, 9.611, 11.634], [4.306, 6.373, 6.057], [8.108, 4.556, 7.112], [7.948, 8.412, 7.745], [8.141, 2.042, 5.86], [5.191, 9.944, 11.986], [8.246, 3.072, 9.702], [1.906, 8.822, 13.343], [6.426, 3.915, 15.834], [6.866, 2.51, 15.093], [8.178, 8.204, 6.124], [6.352, 9.009, 11.284], [1.36, 10.481, 8.329], [1.685, 6.778, 5.93], [2.148, 8.37, 9.929], [6.256, 9.364, 9.703], [5.936, 7.534, 11.78], [8.206, 0.493, 6.414], [6.148, 6.028, 7.861], [3.217, 3.3, 17.544], [6.993, 0.261, 7.509], [2.135, 3.964, 10.711], [4.355, 8.002, 15.58], [1.627, 2.932, 8.458], [8.802, 3.104, 6.937], [10.143, 9.447, 10.155], [5.395, 8.51, 7.442], [6.852, 3.969, 9.363], [5.411, 8.413, 16.711], [8.431, 6.171, 9.205], [9.749, 0.4, 6.928], [2.838, 5.842, 6.584], [1.933, 2.512, 10.0], [9.66, 5.633, 10.141], [4.029, 4.347, 12.619], [6.639, 9.308, 8.177], [1.596, 1.596, 6.238], [9.868, 2.003, 11.695], [2.412, 4.269, 6.298], [8.515, 2.283, 15.324], [8.335, 2.127, 10.996], [9.667, 7.594, 5.935], [8.064, 9.692, 5.419], [2.166, 6.729, 9.56], [0.899, 9.18, 9.179], [7.376, 5.182, 8.429], [0.666, 6.127, 9.806], [10.088, 3.193, 12.734], [3.227, 1.666, 10.402], [4.602, 6.522, 22.77], [4.272, 8.271, 24.581], [3.124, 10.022, 24.155], [7.081, 4.772, 24.534], [8.313, 8.999, 19.648], [9.525, 8.275, 24.578], [7.124, 10.025, 22.575], [4.8, 9.836, 19.291], [0.46, 1.272, 23.048], [8.996, 2.348, 18.153], [5.717, 4.771, 23.056], [0.755, 1.529, 16.352], [3.127, 3.022, 24.152], [1.829, 4.777, 24.531], [3.441, 1.715, 17.142], [7.13, 6.516, 22.573], [5.359, 4.982, 20.912], [3.405, 10.079, 20.722], [4.6, 3.022, 22.762], [4.598, 10.025, 22.77], [9.851, 6.526, 22.765], [1.827, 1.272, 24.521], [9.524, 4.777, 24.581], [10.034, 10.068, 20.194], [10.276, 8.226, 20.998], [8.38, 6.522, 24.158], [5.715, 1.274, 23.059], [9.522, 1.268, 24.576], [8.378, 3.023, 24.163], [5.474, 1.17, 20.999], [1.874, 3.026, 22.568], [1.396, 3.176, 20.453], [9.594, 6.552, 16.193], [7.13, 3.023, 22.576], [1.831, 9.655, 19.522], [9.85, 3.026, 22.772], [6.756, 3.012, 19.416], [2.147, 7.97, 17.909], [9.844, 10.022, 22.76], [7.083, 8.272, 24.526], [9.886, 3.108, 16.472], [1.874, 10.019, 22.567], [1.879, 6.522, 22.568], [4.775, 3.058, 20.357], [6.636, 10.034, 20.244], [4.269, 1.277, 24.58], [3.571, 6.232, 20.839], [3.126, 6.521, 24.156], [0.494, 1.308, 20.847], [1.711, 0.866, 18.149], [8.3, 7.298, 20.827], [6.359, 8.187, 21.001], [0.366, 4.678, 20.982], [6.966, 0.573, 18.323], [0.465, 4.776, 23.054], [3.564, 8.205, 21.226], [1.831, 8.274, 24.525], [3.201, 4.255, 16.286], [1.702, 3.144, 18.328], [8.378, 10.021, 24.157], [7.08, 1.276, 24.535], [10.108, 5.12, 13.37], [2.563, 9.898, 17.074], [4.271, 4.768, 24.575], [0.464, 8.276, 23.05], [5.712, 8.273, 23.056], [9.325, 5.851, 11.684], [4.467, 3.724, 18.478], [8.026, 6.059, 19.479], [8.365, 8.01, 16.305], [4.059, 9.416, 14.737], [8.47, 5.573, 14.408], [8.808, 10.18, 16.472], [6.336, 5.296, 13.688], [8.32, 0.944, 20.369], [0.233, 6.925, 14.466], [7.846, 9.513, 11.619], [3.124, 6.669, 19.015], [3.948, 8.225, 12.672], [1.689, 5.292, 12.907], [6.732, 4.969, 18.024], [0.405, 7.282, 17.492], [9.831, 0.514, 12.353], [2.43, 3.766, 14.44], [3.055, 4.24, 20.684], [3.044, 1.605, 19.976], [0.396, 4.278, 15.164], [4.632, 1.746, 12.214], [2.115, 0.069, 14.934], [5.04, 0.034, 17.103], [8.978, 4.865, 17.083], [10.324, 10.443, 18.264]]}, "structure_after_r2SCAN": {"cell_angstrom": [10.5, 10.5, 30.0], "elements": "O Si Si O O Si Si O O Si O O O O O O Si Si O O O O O Si O O O O O Si O O Si Si Si O O O O O Si O Si O O Si O Si O O O O O O Si Si Si O Si O Si O O O O O Si Si Si O O O O O Hf O O O O O Hf O Hf O Hf O O O O Hf O O O O O Hf O Hf Hf O Hf O O Hf Hf O O O O Hf O O Hf O O Hf Hf O Hf Hf O Hf Hf O O O Hf O O O O Hf O Hf O O Hf Hf O O O O O O La La O O O O Dy O La O O Dy O O O La Dy Dy O O", "tags": "10001001011011011111001100001111101001110010110010011001110010110010011122221221212122121122222112222121121211221221121211111121211221122211111111111111111111111111", "positions_angstrom": [[0.532, 1.82, 10.554], [0.858, 0.258, 6.806], [0.683, 7.931, 6.458], [0.767, 7.976, 8.088], [0.116, 9.464, 14.943], [5.648, 7.048, 6.712], [1.409, 3.101, 6.871], [6.268, 1.063, 15.691], [6.904, 7.275, 5.66], [0.476, 8.332, 13.84], [9.556, 4.031, 9.808], [8.52, 2.298, 8.333], [3.122, 7.245, 16.227], [2.925, 1.694, 13.81], [2.857, 6.079, 8.178], [10.016, 8.362, 12.542], [2.794, 4.919, 11.744], [7.811, 1.546, 19.086], [6.415, 2.756, 13.532], [3.115, 6.285, 10.878], [10.346, 3.455, 6.613], [1.143, 9.414, 5.924], [4.888, 6.883, 14.343], [9.454, 9.547, 11.632], [4.306, 6.373, 6.057], [8.108, 4.556, 7.112], [7.948, 8.412, 7.745], [8.141, 2.042, 5.86], [5.207, 9.858, 11.998], [8.251, 3.071, 9.698], [1.959, 8.752, 13.358], [6.45, 3.856, 15.812], [6.865, 2.438, 15.088], [8.178, 8.204, 6.124], [6.37, 8.934, 11.283], [1.36, 10.481, 8.329], [1.685, 6.778, 5.93], [2.142, 8.361, 9.932], [6.287, 9.35, 9.712], [5.959, 7.449, 11.744], [8.206, 0.493, 6.414], [6.148, 6.028, 7.861], [3.19, 3.078, 17.553], [6.993, 0.261, 7.509], [2.074, 3.933, 10.732], [4.45, 7.892, 15.579], [1.627, 2.932, 8.458], [8.802, 3.104, 6.937], [10.131, 9.427, 10.139], [5.395, 8.51, 7.442], [6.852, 3.969, 9.363], [5.525, 8.329, 16.678], [8.428, 6.166, 9.218], [9.749, 0.4, 6.928], [2.838, 5.842, 6.584], [1.912, 2.492, 9.996], [9.661, 5.616, 10.142], [4.044, 4.277, 12.569], [6.639, 9.308, 8.177], [1.596, 1.596, 6.238], [9.867, 1.948, 11.67], [2.412, 4.269, 6.298], [8.516, 2.213, 15.267], [8.335, 2.119, 10.986], [9.667, 7.594, 5.935], [8.064, 9.692, 5.419], [2.161, 6.723, 9.56], [0.899, 9.18, 9.179], [7.376, 5.182, 8.429], [0.66, 6.126, 9.804], [10.126, 3.133, 12.7], [3.216, 1.662, 10.396], [4.611, 6.234, 22.79], [4.281, 7.984, 24.601], [3.132, 9.734, 24.175], [7.089, 4.484, 24.554], [8.332, 8.723, 19.717], [9.534, 7.987, 24.598], [7.132, 9.738, 22.595], [4.793, 9.573, 19.303], [0.468, 0.984, 23.068], [8.912, 2.146, 18.086], [5.725, 4.483, 23.076], [0.693, 1.318, 16.387], [3.135, 2.734, 24.172], [1.837, 4.49, 24.551], [3.371, 1.518, 17.044], [7.138, 6.228, 22.593], [5.382, 4.695, 20.914], [3.398, 9.787, 20.74], [4.608, 2.734, 22.782], [4.607, 9.737, 22.79], [9.859, 6.238, 22.785], [1.836, 0.984, 24.541], [9.533, 4.49, 24.601], [10.055, 9.787, 20.216], [10.315, 7.947, 21.024], [8.388, 6.234, 24.178], [5.723, 0.986, 23.079], [9.531, 0.98, 24.596], [8.386, 2.735, 24.183], [5.478, 0.88, 21.023], [1.883, 2.738, 22.588], [1.402, 2.911, 20.479], [9.668, 6.407, 16.202], [7.138, 2.735, 22.596], [1.836, 9.384, 19.518], [9.859, 2.738, 22.792], [6.743, 2.708, 19.457], [2.257, 7.738, 17.926], [9.852, 9.734, 22.78], [7.092, 7.984, 24.546], [9.896, 2.962, 16.446], [1.883, 9.731, 22.588], [1.887, 6.234, 22.588], [4.766, 2.761, 20.378], [6.637, 9.744, 20.254], [4.277, 0.989, 24.6], [3.616, 5.955, 20.84], [3.135, 6.233, 24.176], [0.519, 1.026, 20.867], [1.692, 0.626, 18.164], [8.328, 7.025, 20.881], [6.34, 7.904, 21.018], [0.356, 4.393, 21.002], [6.979, 0.298, 18.332], [0.474, 4.488, 23.074], [3.534, 7.925, 21.253], [1.84, 7.986, 24.545], [3.139, 4.122, 16.369], [1.697, 2.903, 18.36], [8.386, 9.734, 24.177], [7.089, 0.988, 24.556], [10.159, 5.043, 13.356], [2.579, 9.696, 17.086], [4.279, 4.48, 24.595], [0.472, 7.988, 23.07], [5.721, 7.986, 23.076], [9.329, 5.789, 11.695], [4.472, 3.404, 18.486], [8.067, 5.802, 19.534], [8.489, 7.887, 16.354], [4.1, 9.301, 14.755], [8.53, 5.489, 14.404], [8.84, 10.08, 16.449], [6.424, 5.234, 13.62], [8.344, 0.681, 20.364], [0.274, 6.847, 14.466], [7.863, 9.411, 11.66], [3.25, 6.411, 19.004], [3.984, 8.143, 12.707], [1.732, 5.269, 12.924], [6.81, 4.649, 18.083], [0.538, 7.039, 17.492], [9.819, 0.464, 12.333], [2.499, 3.728, 14.448], [3.055, 3.979, 20.718], [3.063, 1.339, 19.964], [0.428, 4.134, 15.138], [4.598, 1.669, 12.229], [2.156, -0.012, 14.979], [5.058, -0.097, 17.123], [9.03, 4.708, 17.076], [10.31, 10.23, 18.295]]}, "notes_on_the_results": {"known_limit": "Where our DFT code holds a lanthanide's 4f shell in the core, it uses pslibrary's PAW files with an added f projector. That projector was set by agreement with VASP, so a repeat in VASP isn't wholly independent. "}, "run_times": ["melt and quench of 2 cells with the learned potential PET-MAD, 64 runs (164 atoms): 2,774 to 5,912 s each on 4 vCPUs (AMD EPYC, Intel Xeon).", "r²SCAN relaxation in our DFT code, 128 runs (164 atoms): 111 to 2,070 s each on 16 vCPUs (AMD EPYC, Intel Xeon).", "HSE06 single point in our DFT code, 4 runs (164 atoms): 469 to 1,177 s each on 16 vCPUs (AMD EPYC, Intel Xeon)."]}